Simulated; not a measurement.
{"formula": "Rh2IrZn9", "space_group": "P-1", "property": "orbital make-up of the electronic states", "method": {"name": "r²SCAN, with Löwdin's projections of the states", "program": "our DFT code", "known_error": "In our tests on 61 crystals, our DFT code and VASP agreed within 0.05 eV on a centre and 1 point on a share nine times in ten, but another choice of orbitals often changes a share by 10 to 60% of itself, and typically moves a centre by 0.1 eV, or by 0.3 for an early metal's d and 0.7 for a metal's p."}, "notes": ["Our DFT code projects the states on free atoms' orbitals, made orthogonal by Löwdin's method, and our own script averages over energy, so counts and shares are approximate.", "A shell's centre is the mean energy of the middle 80% of its filled states, over all its element's atoms, and its marks are the means around their 10% and 90% points. Its count includes its share of the bonds, so a formally empty shell has one too.", "In our tests against measurement (in arXiv:1505.05245 and arXiv:2007.11150), r²SCAN put the d states of Zn and Cd 1.6 to 3.2 eV too high.", "Energies are from the Fermi level, and states are counted down to −12 eV, or −17 for Zn 3d. A shell may have gaps between its marks, so its centre is a mean and needn't be a level. Weight in a distant band can pull a mark far out, and the centre too.", "Densities of states are of both spins, and are converged to about 5%, except beside narrow peaks and in dips. Those at the Fermi level are averaged over about 0.1 eV, so beside a steep edge they take in its tail.", "These states are calculated without spin–orbit coupling, which would split Ir 5d."], "caution": "Some of these results are doubtful; see the notes after them.", "structure": {"cell": {"a": 4.58, "b": 4.796, "c": 7.913, "alpha": 89.88, "beta": 107.08, "gamma": 97.45}, "sites": [["Rh", "2i", 0.4947, 0.2521, 0.5998], ["Ir", "1a", 0, 0, 0], ["Zn", "1g", 0, 0.5, 0.5], ["Zn", "2i", 0.003, 0.5055, 0.1627], ["Zn", "2i", 0.0108, 0.9946, 0.3383], ["Zn", "2i", 0.4906, 0.247, 0.2625], ["Zn", "2i", 0.4955, 0.2398, 0.9206]], "relaxed_in": "r²SCAN", "starting_structure": "a calculated one from the Alexandria database"}, "values": {"filled_shells": {"Rh 4d": {"electrons_per_atom": 8.8, "centre_eV": -2.28, "lower_mark_eV": -4.8, "upper_mark_eV": -0.8}, "Ir 5d": {"electrons_per_atom": 8.6, "centre_eV": -2.66, "lower_mark_eV": -5.7, "upper_mark_eV": -1.1}, "Zn 3d": {"electrons_per_atom": 10.0, "centre_eV": -7.56, "lower_mark_eV": -8.2, "upper_mark_eV": -6.9}}, "states_at_the_fermi_level_per_eV_per_atom": 0.36, "mean_states_per_eV_per_atom_in_ranges_from_the_fermi_level": {"−1.5 to 0 eV": 0.55, "−0.3 to 0 eV": 0.42, "0 to 0.3 eV": 0.33, "0 to 1.5 eV": 0.28}, "shares_at_the_fermi_level_percent": {"Rh 4d": 29, "Ir 5d": 15, "Zn 3d": 2, "the rest": 53}, "states_at_the_fermi_level_per_eV_per_atom_of_its_element": {"Rh 4d": 0.64, "Ir 5d": 0.66, "Zn 3d": 0.009}}, "ground_state": {"method": "r²SCAN", "program": "our DFT code", "energy_above_hull_meV_per_atom": 94, "magnetic_order": "none"}, "notes_on_the_results": {"notes": ["Within 1.5 eV of the Fermi level the density of states, per eV and atom and averaged over about 0.1 eV, is highest (0.83) at −1.30 eV. Within 1.5 eV of the Fermi level it is lowest (0.25) at +1.35 eV.", "The rest of the states lies in shells that aren't named, such as most elements' outer s, or in no orbital, as between the atoms. At the Fermi level it is so large that the named shells are a poor description. Most metals' empty p shells aren't projected on, so their neighbours' counts and shares take in part of that weight.", "The remaining notes are on the crystal's structure and ground state.", "Started from a learned potential's guess instead, DFT relaxes the crystal into another form, with space group P2/m and 13.63 Å³ per atom, which is 44 meV per atom lower, and which the energy above the hull doesn't count."]}, "run_times": {"this_property": ["Our DFT code, r²SCAN single point with density of states (12 atoms, 320 k-points, 1,890-point k-mesh for the density of states): 2.1 min on 16 vCPUs (Intel Xeon)."]}}